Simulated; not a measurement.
{"formula": "Ca6Ni2Cu", "space_group": "Immm", "property": "electric field gradients and quadrupole couplings", "method": {"name": "r²SCAN", "program": "our DFT code", "known_error": "In our tests on 74 crystals, 83 quadrupole couplings of various elements lay typically 10% from the measured ones, and within 25% four times in five, though small ones can be far off."}, "notes": ["The gradients are for atoms at rest. Vzz is the tensor's principal value of largest size. A coupling is the size of eQVzz/h, for the isotope's tabulated quadrupole moment Q (Stone, IAEA, INDC(NDS)-0833, 2021). A site's number counts its element's sites in the structure's order."], "caution": "Some of these results are doubtful; see the notes after them.", "structure": {"cell": {"a": 9.675, "b": 9.87, "c": 10.413}, "sites": [["Ca", "8l", 0, 0.3033, 0.22], ["Ca", "8m", 0.1935, 0, 0.176], ["Ca", "8n", 0.2919, 0.319, 0], ["Ni", "4g", 0, 0.1184, 0], ["Ni", "4i", 0, 0, 0.3904], ["Cu", "2b", 0, 0.5, 0.5], ["Cu", "2d", 0.5, 0, 0.5]], "relaxed_in": "r²SCAN", "starting_structure": "a calculated one from the Alexandria database"}, "values": {"sites": {"Ca1": {"Vzz_1e21_V_per_m2": 1.43, "asymmetry": 0.21, "isotope": "43Ca", "quadrupole_coupling_size_MHz": 1.41, "highest_NQR_line_MHz": 0.301}, "Ca2": {"Vzz_1e21_V_per_m2": 1.26, "asymmetry": 0.59, "isotope": "43Ca", "quadrupole_coupling_size_MHz": 1.24, "highest_NQR_line_MHz": 0.256}, "Ca3": {"Vzz_1e21_V_per_m2": -2.22, "asymmetry": 0.02, "isotope": "43Ca", "quadrupole_coupling_size_MHz": 2.19, "highest_NQR_line_MHz": 0.469}, "Ni1": {"Vzz_1e21_V_per_m2": 1.48, "asymmetry": 0.98, "isotope": "61Ni", "quadrupole_coupling_size_MHz": 5.81, "highest_NQR_line_MHz": 3.34}, "Ni2": {"Vzz_1e21_V_per_m2": -0.91, "asymmetry": 0.08, "isotope": "61Ni", "quadrupole_coupling_size_MHz": 3.56, "highest_NQR_line_MHz": 1.78}, "Cu1": {"Vzz_1e21_V_per_m2": 0.47, "asymmetry": 0.27, "Vzz_axis": "along a", "isotope": "63Cu", "quadrupole_coupling_size_MHz": 2.49, "highest_NQR_line_MHz": 1.26}, "Cu2": {"Vzz_1e21_V_per_m2": -2.8, "asymmetry": 0.71, "Vzz_axis": "along a", "isotope": "63Cu", "quadrupole_coupling_size_MHz": 14.9, "highest_NQR_line_MHz": 8.05}}}, "ground_state": {"method": "r²SCAN", "program": "our DFT code", "energy_above_hull_meV_per_atom": 86, "magnetic_order": "none"}, "notes_on_the_results": {"notes": ["At Cu1, a coarser mesh of k-points changes the gradient by 11%.", "By Löwdin's projections, Cu1's d orbitals hold 9.83 electrons, and dxy + dx²−y² − (dxz + dyz)/2 − dz² is 0.00, with z along the axis of Vzz; Cu2's d orbitals hold 9.79 electrons, and dxy + dx²−y² − (dxz + dyz)/2 − dz² is 0.00, with z along the axis of Vzz. These counts move charge from anions to cations, so they compare only between sites with like neighbours, and to about 0.03 electron. A positive imbalance makes Vzz more positive, but uneven p orbitals, which aren't counted, often outweigh it.", "The gradient at Ni1 and Ni2 is less sure than the known error says. In our repeats of gradients over 0.3 × 10²¹ V/m² that passed our other checks, our DFT code's and VASP's sizes differed by over a quarter at 17 of 48 sites of Ni and 12 of 44 of Ir, against 4% of all others.", "At Ca1, Ca2, Ca3, Ni1 and Ni2, a coarser mesh of k-points may change the gradient by up to a quarter, or by 0.04 × 10²¹ V/m² where it is small.", "Where the asymmetry is near 1, Vzz's sign and axis say little."]}, "run_times": {"this_property": ["Our DFT code, r²SCAN single point with electric field gradients, 2 runs (18 atoms): 30 s (192 k-points) and 45 s (384 k-points) on 16 vCPUs (Intel Xeon).", "Our DFT code, r²SCAN single point (18 atoms, 192 k-points): 50 s on 16 vCPUs (Intel Xeon).", "Together these used 33 vCPU-minutes."]}}